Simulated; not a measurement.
{"formula": "LiCuVO4", "space_group": "Imma", "property": "relaxed structure and ground state", "method": {"name": "revPBE+D3", "program": "dft", "in_general": "The crystal is relaxed with density functional theory in a plane-wave PAW code, using revPBE+D3, with spin. That is revPBE, a GGA functional, with the D3(BJ) correction for dispersion forces. DFT starts from a learned potential's guess (PET-MAD or PET-OMat) where that lies near the starting structure, and from the starting structure too where the guess goes far. A few collinear magnetic orders are tried wherever a moment survives, and the relaxation keeps the starting symmetry unless such an order lowers it. All this is at 0 K, for perfectly ordered crystals, without zero-point energy, spin–orbit coupling or a Hubbard U."}, "structure": {"cell": {"a": 5.664, "b": 5.757, "c": 8.731}, "sites": [["Li", "4c", 0.25, 0.25, 0.25], ["Cu", "4a", 0, 0, 0], ["V", "4e", 0, 0.25, 0.6159], ["O", "8h", 0, 0.0128, 0.7272], ["O", "8i", 0.2373, 0.25, 0.0017]], "relaxed_in": "revPBE+D3", "starting_structure": "a measured one from the Crystallography Open Database", "before_relaxation": {"space_group": "Imma", "cell": {"a": 5.662, "b": 5.809, "c": 8.758}, "sites": [["Li", "4c", 0.25, 0.25, 0.25], ["Cu", "4a", 0, 0, 0], ["V", "4e", 0, 0.25, 0.614], ["O", "8h", 0, 0.0164, 0.7252], ["O", "8i", 0.2352, 0.25, 0.0007]]}}, "values": {"volume_Å3_per_atom": 10.17, "density_g_per_cm3": 4.33, "formation_energy_eV_per_atom": -1.712, "band_gap_eV": 0.49, "least_direct_gap_eV": 0.49, "magnetic_order": "antiferromagnetic", "net_spin_moment_μB_per_formula_unit": 0.0, "largest_atomic_spin_moment_μB": 0.59}, "measured": ["Measured at an unlisted temperature: a = 5.662 Å, b = 5.809 Å and c = 8.758 Å (Acta Crystallographica C 45, 1205, 1989; COD 1000251). The relaxed volume is 1.2% smaller. In the measured cell, the relaxed fractional coordinates put every atom within 0.03 Å of its measured place."], "notes_on_the_results": {"notes": ["Relaxed LiCuVO₄: space group Imma, 14 atoms in the primitive cell, 10.17 Å³ per atom, 4.33 g/cm³", "Neighbours: Li has 6 O (4 at 2.08 and 2 at 2.17 Å) [LiO₆ octahedron, angles 86 to 94°]. Cu has 6 O (4 at 1.97 and 2 at 2.38 Å) [CuO₆ octahedron, uneven bonds, angles 86 to 94°]. V has 4 O (2 at 1.68 and 2 at 1.81 Å) [VO₄ tetrahedron]. O1 has 1 V at 1.68 Å, 2 Li at 2.08 Å and 1 Cu at 2.38 Å. O2 has 1 V at 1.81 Å, 2 Cu at 1.97 Å and 1 Li at 2.17 Å. The shortest Li–Li distance is 2.83 Å, Cu–Cu 2.88 Å, Li–Cu 2.97 Å, Cu–V 3.33 Å, Li–V 3.42 Å and V–V 3.52 Å.", "Formation energy: −1.712 eV per atom, from bcc Li (space group Im-3m), fcc Cu (space group Fm-3m), bcc V (space group Im-3m) and O₂ molecules.", "Magnetism: antiferromagnetic, with no net moment. Spins are opposed in half of the Cu–Cu pairs at 2.88 Å. The spins form (011) layers 2.4 Å apart, two up and two down. The moments within atomic spheres, whose radii are about 0.4 of each atom's shortest bond and so grow with it, are Cu ±0.59; O2 ±0.13 and 0.00 μB.", "This is the lowest state found from nine collinear starts. On the structure relaxed from parallel spins, rougher runs with fewer k-points give the states these energies in meV per Cu, by the share of Cu–Cu pairs that are opposed: this order (half at 2.88 Å, half at 5.19 Å and none at 5.67 Å), −10.0; half at 2.88 Å, half at 5.19 Å and all at 5.67 Å, −9.6; parallel, 0; none at 2.88 Å, half at 5.19 Å and all at 5.67 Å, +0.5; all at 2.88 Å, half at 5.19 Å and all at 5.67 Å, +5.6. With each relaxed and with the full k-points, this state lies 10.7 meV per Cu below parallel spins. The list leaves out further states, from +1.1 up.", "Band gap (revPBE+D3): 0.49 eV, direct. That is in the zone of the magnetic cell, which is twice as large as the crystal's primitive cell and folds its bands."]}, "run_times": {"this_calculation": ["revPBE+D3 single point, 12 runs: from 6 s (14 atoms, 72 k-points, light settings) to 44 s (28 atoms, 54 k-points, spin-polarised, light settings) on 4 vCPUs (AMD EPYC), summing to 3.3 min.", "revPBE+D3 single point, 5 runs (28 atoms, spin-polarised): from 5 s (64 k-points, light settings) to 23 s (192 k-points) on 16 vCPUs, summing to 68 s.", "revPBE+D3 relaxation, 2 runs (spin-polarised): 10 s (14 atoms, 5×5×5 k-mesh, 7 steps) and 14 s (28 atoms, 64 k-points, 5 steps) on 16 vCPUs.", "revPBE+D3 single point with band energies, 2 runs (28 atoms, 192 k-points, spin-polarised): 25 s (bands at 27 k-points) and 54 s (bands at 132 k-points) on 16 vCPUs (AMD EPYC).", "s-dftd3, D3 dispersion energies at several volumes (14 atoms): 1 s on 4 vCPUs (AMD EPYC).", "Together these used 59 vCPU-minutes."]}}